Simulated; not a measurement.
{"case": "Bi in place of Si at the interface of β-Si₃N₄ on Si(111)", "method": "The results below are calculated by density functional theory, and not measured. Each follows the name of its functional. The learned potential PET-MAD relaxed 257 starting structures. From its lowest, undistorted sites and displacements of the best, r²SCAN in our DFT code (PAW, 500 eV, Gaussian smearing of 0.1 eV) relaxed 26 to 0.02 eV/Å on a shifted 3×3 k-mesh, and gave the listed sites' values on 6×6. The slab has a dipole correction. Its two ends are held, at the distance that PET-MAD's relaxation or else the clean cell gave, unless r²SCAN's stress across it was over 0.3 GPa and so reset that. HSE06, also in our DFT code, ran on the whole cell at r²SCAN's structures. Its value is its difference from r²SCAN on 3×3, added to r²SCAN's. Taking that on 2×2 instead moves the energies and shifts that are given by up to 0.09 eV. Band edges are the bulk crystal's in the same functional, placed in the cell by the potential at its atoms. A site has spin only where a moment is given, but HSE06 also allows it on the others that have no wide gap. Nothing has spin–orbit coupling.", "check_against_measurements": "This method failed its check against measurements: at Si/SiO₂, r²SCAN missed six segregation energies from silicon's interior by 0.46 eV (root mean square), binding all five donors and acceptors 0.4 to 0.5 eV too weakly, and HSE06 did no better. Four energies that involve the oxide's interior put the dopant 2.5 to 4.6 eV too high there, and five potential steps missed measured changes in the band offset, mostly at unknown densities of dopant, by 1.06 eV, against 0.64 eV for guessing no change. No measurement tested the offsets themselves, which site is lowest, or any interface but SiO₂ on Si and on SiC.", "numerical_checks": "In 13 cases at insulators, r²SCAN single points in VASP came within 0.06 eV of our DFT code's for one segregation energy each and any shift, and a finer k-mesh moved those by up to 0.03 eV. A longer search found one lower site for that energy, of N by 0.18 eV, and a form of Se in Si that only a dense sheet can take.", "limits": "This is one ordered interface at 0 K, with one dopant atom in each cell. It has no steps, dislocations, vacancies, clusters or second phases, which can dominate a real sample, and nothing tests whether so much of the dopant would dissolve.", "interface": "Calculated figures here are r²SCAN's, unless another method is named. The slab has 32 Å of Si(111), at r²SCAN's lattice constant (a = 5.444 Å), under 14 Å of β-Si₃N₄. The β-Si₃N₄ is stretched by 1.2% in the plane. It is a (0001) film, with one cell on 2×2 of silicon's, and three more Si and two more N atoms join the two crystals. No bond dangles, and hydrogen closes both outer faces. The cell has six Si atoms that bond both to N and to the semiconductor, with which they are counted. They lie over 3.2 Å of height, and of them one has one N neighbour, two have two N neighbours and three have three N neighbours. Five N atoms each bridge two or three of them. The joint is strained, with Si–Si bonds of 2.29 to 2.52 Å and distorted angles, so a dopant can gain by easing it. Joints of 16 compositions were annealed by switching bonds under a model of springs. The learned potential PET-MAD picked and annealed eight fully bonded ones, and this was the lowest of those in r²SCAN, by 0.54 eV a cell. It is a model, and not a measured structure. It was relaxed in r²SCAN with its top free, and its outer atoms at both ends are held from then on. Two dozen coolings of 3 ps with PET-MAD, which began at 700 to 1900 K, all returned to it.", "definitions": "The segregation energy is that of the cell with Bi on the lowest site found at the interface, less that with it on the lowest found in one side's interior, both in place of Si. It is negative where the dopant prefers the interface, which reaches from about 4.0 Å under the boundary to 2.8 Å over it. The boundary is the height at which Si, below, meets β-Si₃N₄. The energies in sites count from that lowest site at the interface. Every cell is neutral and has one dopant, so in an interior too the dopants form a sheet. Its carriers can pass to the other side, 1 to 2 nm away, so that reference isn't a bulk crystal's at a set Fermi level. The shift, or potential step, is the rise that the dopant gives to the bands of β-Si₃N₄ against those of Si, from the electrostatic potential at each side's deep atoms. An offset is the edge of β-Si₃N₄ less that of Si. Bi was also tried in place of N or as an interstitial, with DFT only where the potential put that near the lowest. Sites that replace different atoms are compared at the chemical potentials that the crystals Si and Si₃N₄ set.", "warnings": ["There is no value at a lower density, so how far the results are from a lone dopant's is untested.", "Some of these results are doubtful; see the notes after them."], "dopant_density_in_1e14_per_cm2": 1.95, "segregation_energy_eV": {"from the interior of Si": {"r2SCAN": -0.69, "HSE06": -0.6}, "from the interior of β-Si₃N₄": {"r2SCAN": -6.76, "HSE06": -6.75}}, "potential_step_eV": {"r2SCAN": 0.4, "HSE06": 0.41}, "lowest_site_at_the_interface": {"relaxed_in": "r2SCAN", "place": "the first atomic layer of Si", "sort": "in place of Si", "height_over_the_boundary_A": -2.5, "neighbours": "1 N at 2.47 Å and 3 Si at 2.63 to 2.78 Å", "replaces_atom": 4, "moved_off_that_site_A": 0.4, "moment_muB": {"r2SCAN": 1.0}}, "partition_energy_eV": {"inside β-Si₃N₄ less inside Si": {"r2SCAN": 6.07, "HSE06": 6.15}}, "band_offsets_eV": {"r2SCAN": {"clean": {"valence": -1.01, "conduction": 3.31}, "doped": {"valence": -0.61, "conduction": 3.71}}, "HSE06": {"clean": {"valence": -1.31, "conduction": 3.44}, "doped": {"valence": -0.9, "conduction": 3.85}}}, "sites": [{"relaxed_in": "r2SCAN", "place": "the interior of Si", "sort": "in place of Si", "height_over_the_boundary_A": -15.3, "neighbours": "4 Si at 2.62 to 2.66 Å", "replaces_atom": 34, "counts_as_the_interface": false, "energy_eV": {"r2SCAN": 0.69, "HSE06": 0.6}}, {"relaxed_in": "r2SCAN", "place": "the sixth atomic layer of Si", "sort": "in place of Si", "height_over_the_boundary_A": -9.0, "neighbours": "4 Si at 2.61 to 2.69 Å", "replaces_atom": 20, "counts_as_the_interface": false, "energy_eV": {"r2SCAN": 0.63}, "raises_the_upper_ends_levels_against_the_lowers_by_eV": {"r2SCAN": -0.25}}, {"relaxed_in": "r2SCAN", "place": "the third atomic layer of Si", "sort": "in place of Si", "height_over_the_boundary_A": -3.7, "neighbours": "4 Si at 2.60 to 2.78 Å", "replaces_atom": 5, "moment_muB": {"r2SCAN": 1.0}, "counts_as_the_interface": true, "energy_eV": {"r2SCAN": 0.09, "HSE06": -0.02}, "potential_step_eV": {"r2SCAN": -0.05, "HSE06": -0.04}}, {"relaxed_in": "r2SCAN", "place": "the third atomic layer of Si", "sort": "in place of Si", "height_over_the_boundary_A": -3.6, "neighbours": "4 Si at 2.62 to 2.70 Å", "replaces_atom": 8, "counts_as_the_interface": true, "energy_eV": {"r2SCAN": 0.49}, "potential_step_eV": {"r2SCAN": -0.4}}, {"relaxed_in": "r2SCAN", "place": "the second atomic layer of Si", "sort": "in place of Si", "height_over_the_boundary_A": -3.0, "neighbours": "4 Si at 2.61 to 2.72 Å", "replaces_atom": 2, "moment_muB": {"r2SCAN": 0.9}, "counts_as_the_interface": true, "energy_eV": {"r2SCAN": 0.59}, "potential_step_eV": {"r2SCAN": -0.2}}, {"relaxed_in": "r2SCAN", "place": "the first atomic layer of Si", "sort": "in place of Si", "height_over_the_boundary_A": -2.5, "neighbours": "1 N at 2.47 Å and 3 Si at 2.63 to 2.78 Å", "replaces_atom": 4, "moved_off_that_site_A": 0.4, "moment_muB": {"r2SCAN": 1.0}, "counts_as_the_interface": true, "energy_eV": {"r2SCAN": 0.0, "HSE06": 0.0}, "potential_step_eV": {"r2SCAN": 0.4, "HSE06": 0.41}}, {"relaxed_in": "r2SCAN", "place": "the interior of β-Si₃N₄", "sort": "in place of Si", "height_over_the_boundary_A": 6.3, "neighbours": "4 N at 2.11 to 2.15 Å", "replaces_atom": 116, "moment_muB": {"r2SCAN": 1.0}, "counts_as_the_interface": false, "energy_eV": {"r2SCAN": 6.76, "HSE06": 6.75}}], "change_in_an_electrons_potential_energy": {"about": "In r²SCAN, with the dopant on that lowest site: the median over the other atoms in slices of 4 Å, against the deep atoms of Si.", "height_over_the_boundary_A": [-31, -26, -22, -18, -14, -9, -6, -2, 2, 6, 10, 13], "eV": [0.0, 0.0, 0.0, 0.0, 0.0, 0.0, -0.01, 0.13, 0.37, 0.4, 0.4, 0.4]}, "structures": {"about": "Cartesian positions in Å, both relaxed in r²SCAN. The doped one has the lowest site at the interface, and began from PET-MAD's relaxed structure. Atoms count from 1.", "cell": [[7.6995, 0.0, 0.0], [-3.8497, 6.668, 0.0], [0.0, 0.0, 61.1867]], "boundary_z": 39.87, "held_atoms": [73, 74, 75, 76, 77, 78, 79, 80, 81, 82, 83, 84, 141, 142, 143, 144, 145, 146, 147, 148, 149, 150, 151, 152, 153, 154, 155, 156, 157, 158, 159, 160], "clean": ["Si 3.750 6.502 36.898", "Si 1.834 3.256 37.128", "Si -1.884 3.463 36.876", "Si 4.065 0.422 37.295", "Si 0.085 4.709 36.473", "Si 3.756 4.308 36.188", "Si 5.876 1.226 36.055", "Si 1.916 1.044 36.370", "Si 0.034 4.540 34.046", "Si 3.810 4.381 33.852", "Si 5.803 1.128 33.760", "Si 1.950 1.069 33.980", "Si 3.827 2.180 33.062", "Si 1.927 5.553 33.076", "Si -1.929 5.529 33.172", "Si 0.065 2.290 33.196", "Si 3.839 2.201 30.722", "Si 1.928 5.550 30.732", "Si -1.918 5.542 30.802", "Si 0.041 2.255 30.815", "Si 0.018 0.019 30.022", "Si 1.936 3.336 29.940", "Si -1.910 3.323 30.006", "Si -0.007 6.646 29.961", "Si 0.014 0.008 27.652", "Si 1.931 3.332 27.596", "Si -1.912 3.328 27.642", "Si -0.001 6.655 27.609", "Si 0.001 4.437 26.823", "Si 3.866 4.452 26.853", "Si 5.783 1.106 26.852", "Si 1.930 1.107 26.827", "Si 0.003 4.440 24.470", "Si 3.862 4.448 24.491", "Si 5.783 1.108 24.491", "Si 1.929 1.107 24.473", "Si 3.858 2.223 23.704", "Si 1.933 5.554 23.701", "Si -1.920 5.554 23.686", "Si 0.004 2.217 23.690", "Si 3.857 2.222 21.344", "Si 1.932 5.554 21.342", "Si -1.921 5.554 21.332", "Si 0.004 2.219 21.334", "Si -3.846 6.665 20.548", "Si 1.930 3.332 20.555", "Si -1.921 3.331 20.549", "Si 3.856 -0.001 20.555", "Si -3.847 6.666 18.192", "Si 1.929 3.332 18.197", "Si -1.921 3.332 18.193", "Si 3.855 -0.001 18.197", "Si 0.004 4.444 17.411", "Si 3.853 4.443 17.407", "Si 5.778 1.110 17.407", "Si 1.929 1.110 17.410", "Si 0.003 4.444 15.053", "Si 3.852 4.444 15.051", "Si 5.777 1.110 15.050", "Si 1.928 1.110 15.052", "Si 3.852 2.222 14.265", "Si 1.927 5.556 14.265", "Si -1.923 5.556 14.266", "Si 0.002 2.222 14.266", "Si 3.851 2.222 11.908", "Si 1.926 5.556 11.908", "Si -1.924 5.556 11.909", "Si 0.001 2.222 11.909", "Si -3.849 6.668 11.123", "Si 1.925 3.334 11.122", "Si -1.924 3.334 11.123", "Si 0.001 6.668 11.123", "Si 0.000 0.000 8.771", "Si 1.925 3.334 8.771", "Si -1.925 3.334 8.771", "Si 3.850 0.000 8.771", "Si 0.000 4.445 7.985", "Si 3.850 4.445 7.985", "Si 5.775 1.111 7.985", "Si 1.925 1.111 7.985", "H 0.000 4.445 6.500", "H 3.850 4.445 6.500", "H 5.775 1.111 6.500", "H 1.925 1.111 6.500", "N -0.601 5.926 40.351", "Si 1.660 0.026 40.510", "Si -0.329 4.212 40.524", "Si 4.643 0.295 40.396", "N 1.841 1.785 40.520", "N -1.924 3.444 40.427", "N 2.351 6.130 40.413", "N 3.290 3.790 41.828", "Si 4.868 3.040 41.846", "Si 3.110 5.524 41.881", "Si 1.897 2.754 41.949", "N 4.636 1.298 41.854", "N -2.985 6.196 41.982", "N 0.486 3.797 42.011", "N -0.580 5.993 43.371", "Si 1.681 0.035 43.406", "Si -0.401 4.257 43.404", "Si 4.672 0.362 43.332", "N 1.861 1.775 43.391", "N -1.989 3.513 43.326", "N 2.256 6.024 43.329", "N 3.257 3.786 44.790", "Si 4.857 3.077 44.784", "Si 3.063 5.522 44.795", "Si 1.855 2.746 44.830", "N 4.685 1.336 44.786", "N -3.041 6.238 44.834", "N 0.427 3.757 44.846", "N -0.599 6.004 46.270", "Si 1.652 0.035 46.279", "Si -0.407 4.268 46.277", "Si 4.655 0.375 46.244", "N 1.832 1.775 46.274", "N -2.002 3.548 46.244", "N 2.226 6.023 46.242", "N 3.245 3.786 47.701", "Si 4.844 3.085 47.691", "Si 3.049 5.521 47.696", "Si 1.842 2.749 47.714", "N 4.672 1.344 47.695", "N -3.055 6.238 47.717", "N 0.419 3.768 47.722", "N -0.608 6.008 49.181", "Si 1.641 0.042 49.166", "Si -0.417 4.271 49.164", "Si 4.650 0.377 49.149", "N 1.816 1.782 49.157", "N -2.011 3.550 49.142", "N 2.221 6.024 49.141", "N 3.239 3.787 50.614", "Si 4.837 3.082 50.588", "Si 3.050 5.524 50.590", "Si 1.830 2.755 50.600", "N 4.668 1.338 50.598", "N -3.054 6.247 50.609", "N 0.404 3.774 50.611", "N -0.613 6.010 52.189", "Si 1.636 0.048 52.069", "Si -0.424 4.271 52.068", "Si 4.649 0.376 52.059", "N 1.835 1.779 52.029", "N -2.022 3.577 52.020", "N 2.199 6.006 52.019", "N 3.236 3.788 53.620", "Si 4.842 3.139 53.479", "Si 2.994 5.503 53.480", "Si 1.870 2.722 53.487", "N 4.684 1.425 53.425", "N -3.141 6.222 53.433", "N 0.465 3.716 53.435", "H 5.633 3.572 54.653", "H 2.220 5.972 54.652", "H 1.851 1.821 54.662", "H 4.389 0.978 54.283", "H -2.613 6.195 54.294", "H 0.223 4.189 54.295", "Si 3.565 6.655 39.203", "Si 0.991 2.719 39.279", "Si 5.759 2.483 38.946", "N -0.389 1.714 38.982", "N 4.589 1.159 38.896"], "doped": ["Si 3.544 6.351 36.827", "Si 1.710 3.039 36.942", "Si -2.107 3.229 36.741", "Bi 3.742 -0.107 37.268", "Si -0.118 4.112 35.961", "Si 3.583 4.169 36.010", "Si 5.694 1.017 35.906", "Si 1.579 0.885 36.059", "Si -0.147 4.231 33.623", "Si 3.643 4.203 33.653", "Si 5.610 0.907 33.583", "Si 1.741 0.874 33.690", "Si 3.655 1.994 32.854", "Si 1.763 5.346 32.822", "Si -2.110 5.322 32.893", "Si -0.150 2.006 32.824", "Si 3.682 2.020 30.492", "Si 1.775 5.363 30.470", "Si -2.083 5.354 30.519", "Si -0.140 2.028 30.469", "Si -0.142 -0.196 29.695", "Si 1.778 3.145 29.680", "Si -2.081 3.137 29.715", "Si -0.161 6.469 29.705", "Si -0.127 -0.173 27.336", "Si 1.795 3.165 27.325", "Si -2.060 3.163 27.350", "Si -0.138 6.495 27.343", "Si -0.135 4.277 26.552", "Si 3.723 4.278 26.544", "Si 5.643 0.943 26.560", "Si 1.796 0.944 26.544", "Si -0.114 4.301 24.191", "Si 3.741 4.301 24.186", "Si 5.662 0.967 24.197", "Si 1.814 0.967 24.186", "Si 3.742 2.082 23.400", "Si 1.815 5.417 23.405", "Si -2.033 5.417 23.397", "Si -0.111 2.082 23.403", "Si 3.761 2.106 21.041", "Si 1.834 5.441 21.044", "Si -2.015 5.441 21.038", "Si -0.091 2.106 21.043", "Si -3.938 6.555 20.253", "Si 1.837 3.221 20.255", "Si -2.012 3.221 20.251", "Si 3.763 -0.113 20.251", "Si -3.919 6.580 17.893", "Si 1.856 3.246 17.894", "Si -1.993 3.245 17.892", "Si 3.782 -0.089 17.892", "Si -0.066 4.360 17.104", "Si 3.783 4.360 17.104", "Si 5.708 1.026 17.103", "Si 1.858 1.027 17.105", "Si -0.047 4.385 14.744", "Si 3.802 4.385 14.745", "Si 5.728 1.051 14.744", "Si 1.878 1.051 14.745", "Si 3.805 2.166 13.956", "Si 1.880 5.500 13.955", "Si -1.970 5.500 13.956", "Si -0.045 2.166 13.955", "Si 3.824 2.189 11.596", "Si 1.899 5.523 11.596", "Si -1.951 5.523 11.597", "Si -0.026 2.189 11.596", "Si -3.873 6.638 10.807", "Si 1.901 3.304 10.807", "Si -1.949 3.304 10.808", "Si -0.024 6.638 10.807", "Si 0.000 0.000 8.453", "Si 1.925 3.334 8.453", "Si -1.925 3.334 8.453", "Si 3.850 0.000 8.453", "Si 0.000 4.445 7.667", "Si 3.850 4.445 7.667", "Si 5.775 1.111 7.667", "Si 1.925 1.111 7.667", "H 0.000 4.445 6.182", "H 3.850 4.445 6.182", "H 5.775 1.111 6.182", "H 1.925 1.111 6.182", "N -0.583 6.000 40.384", "Si 1.658 0.071 40.487", "Si -0.298 4.288 40.518", "Si 4.649 0.407 40.445", "N 1.791 1.835 40.486", "N -1.879 3.529 40.420", "N 2.344 6.192 40.414", "N 3.305 3.834 41.799", "Si 4.893 3.104 41.841", "Si 3.113 5.569 41.870", "Si 1.908 2.800 41.922", "N 4.661 1.368 41.912", "N -2.979 6.241 41.962", "N 0.514 3.859 41.996", "N -0.563 6.041 43.372", "Si 1.693 0.075 43.390", "Si -0.378 4.307 43.397", "Si 4.692 0.408 43.356", "N 1.869 1.818 43.367", "N -1.968 3.569 43.326", "N 2.269 6.060 43.328", "N 3.275 3.817 44.780", "Si 4.877 3.115 44.782", "Si 3.080 5.553 44.788", "Si 1.870 2.778 44.817", "N 4.706 1.374 44.805", "N -3.025 6.272 44.820", "N 0.445 3.793 44.839", "N -0.584 6.032 46.268", "Si 1.666 0.062 46.270", "Si -0.391 4.296 46.275", "Si 4.671 0.402 46.250", "N 1.844 1.802 46.261", "N -1.987 3.579 46.247", "N 2.241 6.046 46.239", "N 3.256 3.804 47.696", "Si 4.857 3.106 47.691", "Si 3.061 5.539 47.691", "Si 1.853 2.767 47.709", "N 4.685 1.364 47.701", "N -3.043 6.258 47.708", "N 0.430 3.787 47.720", "N -0.600 6.020 49.180", "Si 1.649 0.054 49.161", "Si -0.409 4.283 49.164", "Si 4.658 0.388 49.149", "N 1.824 1.795 49.151", "N -2.003 3.563 49.145", "N 2.230 6.036 49.137", "N 3.242 3.793 50.613", "Si 4.841 3.087 50.587", "Si 3.053 5.529 50.588", "Si 1.834 2.760 50.600", "N 4.672 1.343 50.600", "N -3.051 6.255 50.604", "N 0.408 3.779 50.611", "N -0.613 6.010 52.189", "Si 1.636 0.048 52.069", "Si -0.424 4.271 52.068", "Si 4.649 0.376 52.059", "N 1.835 1.779 52.029", "N -2.022 3.577 52.020", "N 2.199 6.006 52.019", "N 3.236 3.788 53.620", "Si 4.842 3.139 53.479", "Si 2.994 5.503 53.480", "Si 1.870 2.722 53.487", "N 4.684 1.425 53.425", "N -3.141 6.222 53.433", "N 0.465 3.716 53.435", "H 5.633 3.572 54.653", "H 2.220 5.972 54.652", "H 1.851 1.821 54.662", "H 4.389 0.978 54.283", "H -2.613 6.195 54.295", "H 0.223 4.189 54.295", "Si 3.524 6.692 39.170", "Si 0.955 2.734 39.214", "Si 5.725 2.536 38.960", "N -0.425 1.741 38.893", "N 4.514 1.377 39.082"]}, "notes_on_the_results": {"warnings": ["In r²SCAN a site in the third atomic layer of Si is only 0.09 eV over the interface's lowest and gives a shift of −0.05 eV, so the shift hangs on which is taken."]}, "run_times": ["r²SCAN relaxation in our DFT code, 32 runs (165 to 166 atoms): 99 to 1,159 s each on 16 vCPUs (AMD EPYC).", "search of the dopant's sites with the learned potential PET-MAD (165 atoms): 838 s on 16 vCPUs (AMD EPYC).", "r²SCAN single point in our DFT code, 20 runs (2 to 165 atoms): 4 to 278 s each on 16 vCPUs (AMD EPYC).", "r²SCAN single point in our DFT code, 4 runs (165 atoms): 271 to 334 s each on 32 vCPUs (AMD EPYC).", "HSE06 single point in our DFT code, 6 runs (165 atoms): 73 to 292 s each on 16 vCPUs (AMD EPYC).", "HSE06 single point in our DFT code, 4 runs (165 atoms): 221 to 329 s each on 32 vCPUs (AMD EPYC).", "r²SCAN band edges of a bulk crystal in our DFT code, 4 runs (2 to 14 atoms): 4 to 10 s each on 16 vCPUs (AMD EPYC).", "HSE06 band edges of a bulk crystal in our DFT code, 2 runs (2 to 14 atoms): 6 to 14 s each on 16 vCPUs (AMD EPYC)."]}